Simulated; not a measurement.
{"formula": "Cu(NH3)Cl", "space_group": "I2_13", "property": "band gap under pressure", "method": {"name": "r²SCAN+rVV10, from cells of slightly less and more volume with the shape and atoms relaxed, at 0 K", "program": "dft", "known_error": "In our tests of r²SCAN on nine mostly stiff crystals without moments, the gap's dE/d ln V was on average 1.0 eV from the measured one and its dE/dP 7 meV per GPa, though a soft crystal's error per GPa can be many times that."}, "notes": ["The remaining notes are on the crystal's structure and ground state.", "r²SCAN binds monovalent Cu in halides too weakly against divalent Cu and the metal, by 0.3 to 0.5 eV for each Cu atom in our tests against measurement. So it makes the real CuCl, CuBr and CuI unstable, and halides with less Cu too stable.", "r²SCAN+rVV10 puts Cu's and Ag's filled d levels too high, so such a compound's gap is typically 0.6 to 1.1 eV too narrow, and can close."], "caution": "Some of these results are doubtful; see the notes after them.", "values": {"gap_slope_with_pressure_meV_per_GPa": 38.5, "gap_slope_with_log_volume_eV": -0.95, "least_direct_gap_slope_with_log_volume_eV": -2.22, "hydrostatic_bulk_modulus_GPa": 24.6}, "structure": {"cell": {"a": 8.26}, "sites": [["Cu", "8a", 0.3718, 0.3718, 0.3718], ["N", "8a", 0.2404, 0.2404, 0.2404], ["H", "24c", 0.1609, 0.3075, 0.1732], ["Cl", "8a", 0.0183, 0.0183, 0.0183]], "relaxed_in": "r²SCAN+rVV10", "starting_structure": "a measured one from the Crystallography Open Database"}, "ground_state": {"method": "r²SCAN+rVV10", "program": "dft", "energy_above_hull_meV_per_atom": 50, "band_gap_eV": 2.46, "magnetic_order": "none"}, "notes_on_the_results": {"notes": ["With 2% less and more volume (steps of 0.02 in ln V), and the shape and atoms relaxed, the pressure changes by +0.52 and −0.46 GPa, which is a bulk modulus of 24.6 GPa.", "The r²SCAN+rVV10 gap changes by +19 meV when squeezed and by −19 meV when stretched, so dE/d ln V is −0.95 eV and dE/dP is 38.5 meV per GPa.", "The least direct gap changes by +45 meV when squeezed and by −44 meV when stretched, so its dE/d ln V is −2.22 eV and its dE/dP is 90.0 meV per GPa.", "A slope of under 1 eV in the volume is within the method's error, so even its sign is unsure.", "The remaining notes are on the crystal's structure and ground state.", "Its volume ends 5% smaller than in the measured structure from which it began, which is beyond the usual error."]}, "run_times": {"this_property": ["r²SCAN+rVV10 relaxation in a fixed cell, 3 runs (24 atoms, 6×6×6 k-mesh): from 12 s (5 steps) to 21 s (4 steps) on 16 vCPUs, summing to 52 s.", "r²SCAN+rVV10 single point with band energies, 3 runs (24 atoms, 32 k-points, bands at 9 k-points): 16 to 17 s each on 4 vCPUs (Intel Xeon), summing to 50 s.", "Together these used 17 vCPU-minutes."]}}